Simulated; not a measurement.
{"formula": "HfSnS3", "space_group": "Pnma", "property": "relaxed structure and formation energy", "method": {"name": "r²SCAN+rVV10", "program": "dft", "known_error": "On crystals of molecules or chains in our tests, it missed measured formation enthalpies by 0.07 eV per atom and volumes by 3% on average. Its competing phases and elements may have used any of our builds. Put on one zero, their energies agreed within 0.13 meV per atom in nine of ten, but about one magnetic run in fifty ended in another state."}, "notes": ["The values with spin–orbit coupling rest on a further run, with no atom moved. All the others leave it out.", "The hull is built from a list of measured and predicted phases of these elements, in the same method. Most of those were relaxed by a learned potential and then loosely by DFT, which in a few left the potential's cell as it was.", "In our tests the cohesive energies of 22 transition metals missed by 0.4 eV per atom on average, and a compound carries its elements' errors in proportion.", "A label such as S1 counts that element's sites, in the structure's order.", "The formation energy is relative to hcp Hf, grey Sn and orthorhombic S₈.", "Our list of phases has no other structure of this formula, so none was compared.", "The gap in r²SCAN+rVV10 is typically 20 to 30% too narrow, by our tests."], "values": {"formation_energy_eV_per_atom": -1.304, "energy_above_hull_meV_per_atom": 0, "cohesive_energy_eV_per_atom": 5.18, "band_gap_eV": 1.26, "gap_is_direct": true, "least_direct_gap_eV": 1.26, "density_g_per_cm3": 5.52, "volume_Å3_per_atom": 23.68, "magnetic_order": "none", "formation_energy_with_spin_orbit_eV_per_atom": -1.298, "band_gap_with_spin_orbit_eV": 1.26, "least_direct_gap_with_spin_orbit_eV": 1.26, "dimensions_of_bonding": 1, "is_polar": false, "nearest_neighbours_Å": {"Hf–S": 2.51, "Sn–S": 2.6}, "neighbours": {"Hf": "6 S at 2.51 to 2.58 Å [HfS₆ octahedron, angles 86 to 94°]", "Sn": "4 S (2 at 2.60, 1 at 2.73 and 1 at 3.10 Å) [SnS₄, all to one side, with angles of 80, 86, 90 and 159°; 2 more S at 3.56 Å]", "S1": "3 Hf (1 at 2.56 and 2 at 2.58 Å) and 1 Sn at 3.10 Å", "S2": "2 Hf at 2.53 Å and 1 Sn at 2.73 Å", "S3": "1 Hf at 2.51 Å and 2 Sn at 2.60 Å"}, "shortest_distances_of_other_pairs_Å": {"Hf–Hf": 3.69, "Sn–Sn": 3.69, "Hf–Sn": 3.7}, "lowest_mixture_of_other_formulas": [{"formula": "HfS2", "space_group": "P-3m1", "share_of_atoms": 0.6, "formation_energy_eV_per_atom": -1.806, "structure_is_from": "the Materials Project"}, {"formula": "SnS", "space_group": "Pnma", "share_of_atoms": 0.4, "formation_energy_eV_per_atom": -0.522, "structure_is_from": "the Materials Project"}], "energy_above_that_mixture_meV_per_atom": -12}, "measured": ["Measured at an unlisted temperature: a = 9.139 Å, b = 3.694 Å and c = 13.875 Å (Acta Crystallographica C 45, 847, 1989; COD 2020347). The relaxed volume is 1.1% larger. In the measured cell, the relaxed fractional coordinates put every atom within 0.07 Å of its measured place.", "Measured: density 5.578 g/cm³ (orthorhombic, calculated from X-ray cell).", "Measured: volume 23.42 Å³/atom (diffraction)."], "structure": {"cell": {"a": 9.232, "b": 3.694, "c": 13.888}, "sites": [["Hf", "4c", 0.1604, 0.25, 0.0498], ["Sn", "4c", 0.0439, 0.25, 0.6712], ["S", "4c", 0.0142, 0.25, 0.8933], ["S", "4c", 0.1723, 0.25, 0.4942], ["S", "4c", 0.2691, 0.25, 0.2158]], "relaxed_in": "r²SCAN+rVV10", "before_relaxation": {"source": "a measured one from the Crystallography Open Database", "space_group": "Pnma", "cell": {"a": 9.139, "b": 3.694, "c": 13.875}, "sites": [["Hf", "4c", 0.1625, 0.25, 0.0505], ["Sn", "4c", 0.0368, 0.25, 0.6715], ["S", "4c", 0.0146, 0.25, 0.8931], ["S", "4c", 0.1697, 0.25, 0.493], ["S", "4c", 0.2724, 0.25, 0.2155]]}}, "notes_on_the_results": {"notes": ["DFT reaches this structure both by itself and after a learned potential has taken the relaxation's first steps. No distortion of lower symmetry was looked for, except any that an order of spins or orbitals brings, so the crystal may be unstable against one.", "Through its 6 S, Hf shares edges with 4 Hf and 2 Sn, and corners with 3 Sn. Through its 4 S, Sn shares edges with 2 Hf, and corners with 3 Hf and 2 Sn (Sn–S–Sn 90°).", "The strongest bonds, judged by their lengths, form chains, and the shortest contact between those is Sn–S at 3.10 Å.", "No moments survive from a start with parallel spins.", "The band gap is direct, at a point near k = (0.15, 0, 0). The conduction bands are as low at Γ, to within 0.01 eV. Here k is in the reciprocal axes of the conventional cell."]}, "run_times": {"relaxation_and_ground_state": ["r²SCAN+rVV10 single point, 3 runs (20 atoms): from 8 s (16 k-points) to 31 s (20 k-points, spin-polarised) on 4 vCPUs, summing to 56 s.", "r²SCAN+rVV10 relaxation, 2 runs (20 atoms): 53 s (16 k-points, 5 steps) and 54 s (20 k-points, 9 steps) on 4 vCPUs (Intel Xeon).", "r²SCAN+rVV10 relaxation, 2 runs (20 atoms): 6 s (16 k-points, 4 steps) and 9 s (84 k-points, 2 steps) on 16 vCPUs (AMD EPYC).", "r²SCAN+rVV10 single point with band energies, 2 runs (20 atoms, 20 k-points): 20 s (bands at 20 k-points) and 81 s (bands at 92 k-points) on 4 vCPUs (Intel Xeon 6975P-C).", "r²SCAN+rVV10+SOC single point with band energies (20 atoms, 16 k-points, bands at 15 k-points): 4 s on one H100 GPU.", "Together these used 22 vCPU-minutes and 4 s of an H100."]}}